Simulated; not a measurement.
{"formula": "SrAl2O4", "space_group": "P2_1", "property": "surface energy and band edges", "of": {"face": "(0 1 0)", "terminations": ["Al2O2, with O at 0.43 Å beneath it as cut", "Sr2O2, with O at 0.93 Å beneath it as cut"]}, "method": {"name": "r²SCAN on a slab", "program": "dft"}, "notes": ["The slab's two sides differ, so its energy and stress are their means, and any pair of numbers is in the order of the terminations.", "The slab is bare and stoichiometric. A learned potential (PET-OMat) chose its cut.", "The remaining notes are on the crystal's structure and ground state.", "The gap in r²SCAN is typically 20 to 30% too narrow, by our tests."], "caution": "Some of these results are doubtful; see the notes after them.", "structure": {"cell": {"a": 5.163, "b": 8.809, "c": 8.446, "beta": 93.5}, "sites": [["Sr", "2a", 0.1991, 0, 0.0302], ["Sr", "2a", 0.2515, 0.993, 0.4898], ["Al", "2a", 0.2001, 0.3229, 0.3199], ["Al", "2a", 0.2224, 0.3247, 0.7081], ["Al", "2a", 0.2711, 0.6547, 0.2001], ["Al", "2a", 0.2882, 0.6619, 0.8099], ["O", "2a", 0.0626, 0.1983, 0.8284], ["O", "2a", 0.0977, 0.8275, 0.7941], ["O", "2a", 0.1015, 0.5092, 0.7323], ["O", "2a", 0.1182, 0.275, 0.513], ["O", "2a", 0.344, 0.5027, 0.3283], ["O", "2a", 0.3537, 0.6064, 0.0082], ["O", "2a", 0.4085, 0.1769, 0.2686], ["O", "2a", 0.4367, 0.8218, 0.264]], "relaxed_in": "r²SCAN", "starting_structure": "a measured one from the Crystallography Open Database", "slab": {"atoms": 84, "thickness_A": 26.4, "surface_cell": {"a": 5.16, "b": 8.45, "gamma": 93.5}}}, "values": {"mean_surface_energy_J_per_m2": null, "ionisation_energy_eV": null, "electron_affinity_eV": null}, "ground_state": {"method": "r²SCAN", "program": "dft", "energy_above_hull_meV_per_atom": 0, "magnetic_order": "none"}, "notes_on_the_results": {"notes": ["As cut, the slab has an electric field inside, from a polar cut or from charge that passes between its sides, and it wasn't relaxed. Another termination of this face needn't have one. Such a field tilts a slab's levels, and makes its energy depend on its thickness. So its figures are unreliable, and none is given as a value.", "The cut breaks 11.5 Sr–O (2.54 to 3.10 Å) and 4.6 Al–O (1.75 to 1.76 Å) bonds per nm², besides 2.3 Sr–O (3.24 Å) contacts, for the two new faces together."], "on_the_method": {"known_error": "None applies, since it gives no value."}}, "run_times": {"this_property": ["The learned potential PET-OMat, first guess at the structure, which DFT may not use (28 atoms): 14 s on 4 vCPUs (AMD EPYC).", "The learned potential PET-OMat, screening and relaxations of candidate slabs, 6 runs: from 2.3 min (at most 128 atoms, 1 face) to 8.6 min (at most 128 atoms, 13 faces) on 16 vCPUs, summing to 30 min.", "r²SCAN single point, 19 runs: from 11 s (56 atoms, 4 k-points, cell with vacuum) to 12 min (84 atoms, 77 k-points, cell with vacuum) on 16 vCPUs, summing to 48 min.", "r²SCAN single point, 5 runs (28 atoms): from 10 s (32 k-points) to 35 s (36 k-points) on 4 vCPUs (AMD EPYC), summing to 1.8 min.", "r²SCAN relaxation in a fixed cell, 6 runs (cell with vacuum): from 92 s (56 atoms, 8 k-points, 8 steps) to 11 min (84 atoms, 8 k-points, 14 steps) on 16 vCPUs, summing to 24 min.", "r²SCAN single point with band energies, 3 runs (84 atoms, cell with vacuum): from 3.1 min to 7.8 min (both of those: 12 k-points, bands at 29 k-points) on 16 vCPUs, summing to 17 min.", "r²SCAN single point with band energies, 2 runs (28 atoms, bands at 1 k-point): 16 s (16 k-points) and 17 s (20 k-points) on 4 vCPUs (AMD EPYC).", "HSE06 single point with band energies (28 atoms, 16 k-points, bands at 1 k-point): 74 s on 16 vCPUs (AMD EPYC).", "HSE06 single point, 3 runs (56 atoms, cell with vacuum): from 6.6 min (4 k-points) to 15 min (6 k-points) on 16 vCPUs, summing to 32 min.", "Together these used 41 vCPU-hours.", "These runs were for 7 cuts of its faces together."]}}